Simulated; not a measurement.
{"formula": "AuGe", "space_group": "P6_3/mmc", "property": "plasma frequency and Fermi velocity", "method": {"name": "r²SCAN", "program": "The DFT code and BoltzTraP2 26.3.1", "known_error": "In our tests on 28 metals, its plasma frequencies missed the measured ones by 13% in the median and were mostly too high, most of all in the magnets Fe and FeSn, at 1.7 and 2.6 times the measured."}, "notes": ["BoltzTraP2 interpolated the bands from 1224 irreducible k-points. The sums over the Fermi surface are at 300 K, without spin–orbit coupling. The plasma frequency is Drude's, unscreened. All electrons are taken to have one mean free path λ, which isn't calculated. Correlations that make electrons heavier are left out."], "caution": "The crystal's structure or ground state is in some doubt; see the notes after the results.", "structure": {"cell": {"a": 4.03, "c": 5.584}, "sites": [["Au", "2a", 0, 0, 0], ["Ge", "2c", "1/3", "2/3", 0.25]], "relaxed_in": "r²SCAN", "starting_structure": "a calculated one from the Alexandria database"}, "values": {"plasma_frequency_eV": 7.51, "rms_fermi_velocity_1e5_m_per_s": 11.4, "resistivity_times_mean_free_path_1e-16_ohm_m2": 10.1, "lowest_plasma_frequency_eV": 7.11, "highest_plasma_frequency_eV": 7.7, "resistivity_times_mean_free_path_along_best_axis_1e-16_ohm_m2": 9.59, "resistivity_times_mean_free_path_along_worst_axis_1e-16_ohm_m2": 11.4}, "ground_state": {"method": "r²SCAN", "program": "dft", "energy_above_hull_meV_per_atom": 116, "magnetic_order": "none"}, "notes_on_the_results": {"notes": ["The plasma frequency is 7.70 eV in the ab plane and 7.11 along c, with a root mean square of 7.51. On their own k-mesh, these sums have 0.33 states per eV and atom at the Fermi level.", "The resistivity times λ is 9.59 × 10⁻¹⁶ Ω m² in the ab plane and 11.4 along c, with a harmonic mean of 10.1.", "The remaining notes are on the crystal's structure and ground state.", "The crystal's relaxation began in space group Pnma with 8 atoms in the primitive cell, and ended within 0.03 Å of the higher symmetry of space group P6_3/mmc.", "Started from a learned potential's guess instead, DFT relaxes the crystal into another form, with space group Pnma and 20.47 Å³ per atom, which is 14 meV per atom lower, and which the energy above the hull doesn't count."]}, "run_times": {"this_property": ["r²SCAN single point with band energies, 6 runs (4 atoms, 700 k-points): from 7 s (bands at 95 k-points) to 14 s (bands at 504 k-points) on 4 vCPUs (AMD EPYC), summing to 55 s.", "r²SCAN single point with band energies (4 atoms, 700 k-points, bands at 1,224 k-points): 8 s on 16 vCPUs (AMD EPYC).", "BoltzTraP2, band interpolation and Boltzmann transport, 4 runs (4 atoms): from 8 s (4 bands, 210 irreducible k-points) to 21 s (4 bands, 1,224 irreducible k-points) on 4 vCPUs (AMD EPYC), summing to 49 s.", "Together these used 9.1 vCPU-minutes."]}}